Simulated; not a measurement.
{"formula": "CdGa4Sb4Se", "space_group": "R3m", "property": "band gap", "method": {"name": "HSE06, without phonons or spin–orbit coupling, but for the values that name the coupling", "program": "dft"}, "notes": ["The change that spin–orbit coupling makes to the gap is from HSE06 made self-consistent with it.", "In our tests on 16 gaps under 4 eV, HSE06 with the coupling was 0.2 eV narrower than measured on average, and it can be 1 eV narrower in an ionic crystal.", "The remaining notes are on the crystal's structure and ground state.", "The ground state's two gaps alone don't show whether spin–orbit coupling has inverted the bands."], "values": {"band_gap_eV": 0.8, "gap_type": "direct", "valence_top_at": "Γ", "conduction_bottom_at": "Γ", "least_direct_gap_eV": 0.8, "band_gap_with_spin_orbit_eV": 0.56, "least_direct_gap_with_spin_orbit_eV": 0.56}, "structure": {"cell": {"a": 4.312, "c": 53.007}, "sites": [["Cd", "3a", 0, 0, 0], ["Ga", "3a", 0, 0, 0.1981], ["Ga", "3a", 0, 0, 0.3986], ["Ga", "3a", 0, 0, 0.5979], ["Ga", "3a", 0, 0, 0.7982], ["Sb", "3a", 0, 0, 0.1481], ["Sb", "3a", 0, 0, 0.5479], ["Sb", "3a", 0, 0, 0.7481], ["Sb", "3a", 0, 0, 0.9478], ["Se", "3a", 0, 0, 0.3526]], "relaxed_in": "r²SCAN+rVV10", "starting_structure": "a calculated one, made by putting other elements into a structure from the Materials Project or the Crystallography Open Database and relaxing it with the learned potential PET-OMat"}, "ground_state": {"method": "r²SCAN+rVV10", "program": "dft", "energy_above_hull_meV_per_atom": 7, "band_gap_eV": 0.46, "band_gap_with_spin_orbit_eV": 0.25, "magnetic_order": "none"}, "notes_on_the_results": {"on_the_method": {"known_error": "In our tests on 27 semiconductors to which it gave under 1 eV, HSE06 missed the measured gap by 0.2 eV on average."}}, "run_times": {"this_property": ["HSE06 single point with band energies, 2 runs (10 atoms, bands at 3 k-points): 42 s (49 k-points) and 59 s (64 k-points) on 16 vCPUs (AMD EPYC).", "HSE06+SOC single point (10 atoms, 49 k-points): 3.1 min on 16 vCPUs (AMD EPYC).", "HSE06+SOC single point with band energies (10 atoms, 49 k-points, bands at 3 k-points): 4.4 min on 32 vCPUs (AMD EPYC).", "Together these used 3.6 vCPU-hours."]}}